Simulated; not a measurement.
{"formula": "AgAlTe2", "space_group": "I-42d", "property": "relaxed structure and ground state", "method": {"name": "AM05", "program": "VASP 6.6.1", "in_general": "The crystal is relaxed with density functional theory in VASP, a plane-wave PAW code, using AM05, a GGA functional, with spin. DFT starts from a learned potential's guess (PET-MAD or PET-OMat) where that lies near the starting structure, and from the starting structure too where the guess goes far. A few collinear magnetic orders are tried wherever a moment survives, and the relaxation keeps the starting symmetry unless such an order lowers it. All this is at 0 K, for perfectly ordered crystals, without zero-point energy, spin–orbit coupling, a Hubbard U or long-range dispersion forces. VASP gives the energies, forces and stresses, and our own optimiser moves the atoms and the cell, with the stress corrected for the finite cutoff.", "caveats": ["Spin–orbit coupling, which is left out, may narrow this gap. In our tests on 257 tellurides, pooled over methods from PBE and r²SCAN to hybrids and G₀W₀, it took 0.2 eV off the gap in the median, and up to 0.6."]}, "values": {"volume_Å3_per_atom": 30.19, "density_g_per_cm3": 5.36, "formation_energy_eV_per_atom": -0.294, "band_gap_eV": 1.13, "least_direct_gap_eV": 1.13, "magnetic_order": "none"}, "structure": {"cell": {"a": 6.305, "c": 12.149}, "sites": [["Ag", "4a", 0, 0, 0], ["Al", "4b", 0, 0, 0.5], ["Te", "8d", 0.2663, 0.25, 0.125]], "relaxed_in": "AM05", "starting_structure": "a measured one from the Crystallography Open Database", "before_relaxation": {"space_group": "I-42d", "cell": {"a": 6.296, "c": 11.83}, "sites": [["Ag", "4a", 0, 0, 0], ["Al", "4b", 0, 0, 0.5], ["Te", "8d", 0.26, 0.25, 0.125]]}}, "measured": ["Measured at an unlisted temperature: a = 6.296 Å and c = 11.830 Å (Hahn et al., Zeitschrift für anorganische und allgemeine Chemie, 1953; COD 1509169). The relaxed volume is 3.0% larger. In the measured cell, the relaxed fractional coordinates put every atom within 0.04 Å of its measured place."], "notes_on_the_results": {"notes": ["Relaxed AgAlTe₂: space group I-42d, 8 atoms in the primitive cell, 30.19 Å³ per atom, 5.36 g/cm³", "Neighbours: Ag has 4 Te at 2.76 Å [AgTe₄ tetrahedron]. Al has 4 Te at 2.64 Å [AlTe₄ tetrahedron]. Te has 2 Al at 2.64 Å and 2 Ag at 2.76 Å.", "Formation energy: −0.294 eV per atom, from fcc Ag (space group Fm-3m), fcc Al (space group Fm-3m) and trigonal Te (space group P3_121).", "Magnetism: no moments survive from a start with parallel spins.", "Band gap (AM05): 1.13 eV, direct, at Γ. Spin–orbit coupling, which is left out, may narrow this gap. In our tests on 257 tellurides, pooled over methods from PBE and r²SCAN to hybrids and G₀W₀, it took 0.2 eV off the gap in the median, and up to 0.6."]}, "run_times": {"this_calculation": ["VASP, AM05 single point, 2 runs (8 atoms): 26 s (3×3×3 k-mesh, spin-polarised, light settings) and 53 s (5×5×5 k-mesh) on 16 vCPUs.", "The learned potential PET-OMat, finite-difference Hessian to precondition DFT's relaxation (8 atoms): 12 s on 4 vCPUs (AMD EPYC).", "VASP, AM05 relaxation (8 atoms, 3×3×3 k-mesh, 3 steps): 61 s on 16 vCPUs (AMD EPYC).", "VASP, AM05 single point with band energies (8 atoms, 36 k-points, bands at 52 k-points): 65 s on 16 vCPUs (AMD EPYC).", "Together these used 55 vCPU-minutes."]}}